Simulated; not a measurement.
{"formula": "K3Hg2CdF9", "space_group": "P-3m1", "property": "orbital make-up of the electronic states", "method": {"name": "r²SCAN, with Löwdin's projections of the states", "program": "our DFT code", "known_error": "In our tests on 61 crystals, our DFT code and VASP agreed within 0.05 eV on a centre and 1 point on a share nine times in ten, but another choice of orbitals often changes a share by 10 to 60% of itself, and typically moves a centre by 0.1 eV, or by 0.3 for an early metal's d and 0.7 for a metal's p."}, "notes": ["Our DFT code projects the states on free atoms' orbitals, made orthogonal by Löwdin's method, and our own script averages over energy, so counts and shares are approximate.", "A shell's centre is the mean energy of the middle 80% of its filled states, over all its element's atoms, and its marks are the means around their 10% and 90% points. Its count includes its share of the bonds, so a formally empty shell has one too.", "What a shell has below the lowest energy that is counted, as in the 2s bands of N, O and F, is left out, so its count can be short.", "In our tests against measurement (in arXiv:1505.05245 and arXiv:2007.11150), r²SCAN put the d states of Zn and Cd 1.6 to 3.2 eV too high.", "Energies are from the valence-band top, and states are counted down to −12 eV, or −17 for K 3p, Hg 5d and Cd 4d. A shell may have gaps between its marks, so its centre is a mean and needn't be a level. Weight in a distant band can pull a mark far out, and the centre too.", "The shares of the highest filled and the lowest empty state are means over any states that are degenerate with them. Those within 0.3 eV can differ, since a flatter band nearby can outweigh that state.", "These states are calculated without spin–orbit coupling, which would split Hg 5d.", "The remaining notes are on the crystal's structure and ground state.", "The gap of a halide in r²SCAN is typically 25 to 35% too narrow, by our tests.", "With spin–orbit coupling a gap in r²SCAN is usually too narrow, so it needn't be nearer the real one than the gap without."], "caution": "Some of these results are doubtful; see the notes after them.", "structure": {"cell": {"a": 6.338, "c": 7.735}, "sites": [["K", "1a", 0, 0, 0], ["K", "2d", "1/3", "2/3", 0.2908], ["Hg", "2d", "1/3", "2/3", 0.8226], ["Cd", "1b", 0, 0, 0.5], ["F", "3e", 0.5, 0, 0], ["F", "6i", 0.1576, 0.8424, 0.674]], "relaxed_in": "r²SCAN", "starting_structure": "a calculated one from the Alexandria database"}, "values": {"filled_shells": {"K 3p": {"electrons_per_atom": 6.0, "centre_eV": -12.03, "lower_mark_eV": -12.1, "upper_mark_eV": -11.8}, "Hg 5d": {"electrons_per_atom": 9.9, "centre_eV": -4.28, "lower_mark_eV": -5.8, "upper_mark_eV": -1.5}, "Cd 4d": {"electrons_per_atom": 9.9, "centre_eV": -5.77, "lower_mark_eV": -6.7, "upper_mark_eV": -2.9}, "F 2p": {"electrons_per_atom": 5.8, "centre_eV": -2.81, "lower_mark_eV": -5.3, "upper_mark_eV": -1.7}}, "shares_within_0.3_eV_of_the_valence_band_top_percent": {"F 2p": 63, "Hg 5d": 32, "Cd 4d": 5, "the rest": 1}, "shares_within_0.3_eV_of_the_conduction_band_bottom_percent": {"F 2p": 6, "the rest": 94}, "shares_of_the_highest_filled_state_percent": {"F 2p": 63, "Hg 5d": 30, "Cd 4d": 6}, "shares_of_the_lowest_empty_state_percent": {"F 2p": 3, "the rest": 97}}, "ground_state": {"method": "r²SCAN", "program": "our DFT code", "energy_above_hull_meV_per_atom": 47, "magnetic_order": "none"}, "notes_on_the_results": {"notes": ["The highest energy at which K 3p holds most of the states is −11.80 eV, and the next band begins 5.05 eV above that.", "The rest of the states lies in shells that aren't named, such as most elements' outer s, or in no orbital, as between the atoms. At the conduction-band bottom it is so large that the named shells are a poor description. Most metals' empty p shells aren't projected on, so their neighbours' counts and shares take in part of that weight."]}, "run_times": {"this_property": ["Our DFT code, r²SCAN single point with density of states (15 atoms, 100 k-points, 700-point k-mesh for the density of states): 21 s on 16 vCPUs (Intel Xeon)."]}}